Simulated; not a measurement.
{"formula": "Sr2SmSbO6", "space_group": "P2_1/c", "property": "point defect", "of": {"defect": "Sm vacancy"}, "method": {"name": "HSE06 supercell at one k-point, with the atoms held where r²SCAN left them after a search in PBEsol, and corrected for its size", "program": "VASP 6.6.1, with our DFT code for the band gap and the permittivities, and pydefect 0.10.1 for the correction", "known_error": "This sort of defect wasn't checked systematically, but donors' levels deeper than 0.1 eV were 0.3 eV from measured ones on average, and anion vacancies' 0.5 eV; it binds localised holes less deeply than our study in r²SCAN, by up to 2 eV in the widest gaps."}, "notes": ["Charges from +3 to −3 were calculated, in a supercell of 80 atoms whose images lie 11.7 Å apart. There, at one mean-value k-point, away from Γ, VASP relaxed 55 defect structures with PBEsol, and then, with r²SCAN, the best at each charge that the defect held. A relaxation stops, often at its first step in the second functional, once it is predicted to gain under 4 meV more in the first or 8 meV in the second, and that gain is counted. One that runs out of steps may have up to 50 meV left. The size correction (after Kumagai and Oba) uses a static permittivity of 15.8 to 18.6 by axis.", "The remaining notes are on the crystal's structure and ground state.", "Sm is calculated as trivalent, with its 4f electrons held in the core, so their moment and levels are left out. Its PAW file is pslibrary's, regenerated with an added f projector that was set by agreement with VASP.", "Sm's empty 4f level may really lie below the conduction band, and narrow the gap.", "The gap in r²SCAN is usually too narrow, unless a real 4f level lies inside it.", "The ground state's values with spin–orbit coupling are our DFT code's without it, plus the changes that VASP finds in r²SCAN, since our DFT code can't add it with our PAW files that hold 4f electrons in the core."], "caution": "Some of these results are doubtful; see the notes after them.", "values": {"stable_charges": null, "transition_levels": null}, "structure": {"cell": {"a": 5.859, "b": 5.948, "c": 10.159, "beta": 124.89}, "sites": [["Sr", "4e", 0.2602, 0.0388, 0.7503], ["Sm", "2a", 0, 0, 0], ["Sb", "2d", 0.5, 0, 0.5], ["O", "4e", 0.1845, 0.0268, 0.2691], ["O", "4e", 0.2714, 0.6933, 0.0429], ["O", "4e", 0.3582, 0.2276, 0.0473]], "relaxed_in": "r²SCAN", "starting_structure": "a calculated one from the Materials Project"}, "ground_state": {"method": "r²SCAN", "program": "our DFT code", "energy_above_hull_meV_per_atom": 0, "magnetic_order_without_4f_moments": "none"}, "notes_on_the_results": {"notes": ["VASP then ran HSE06 on eight of the defect's structures and on the perfect cell, with the atoms held. Those are the states that were stable in r²SCAN or might become so, and the hybrid hasn't tested any other charge. The valence-band top is the perfect cell's highest level, moved by r²SCAN's step from its k-point to the true top, and the gap of 5.6 eV is HSE06's by our DFT code. These values leave out spin–orbit coupling, which hardly changes the ground state's gap. The 4f electrons of Sm are held in the core, so any band edge, level or trapping that they would bring is left out.", "Its levels in HSE06 aren't settled, since not every run finished soundly.", "Counting from the valence-band top, the study from r²SCAN's energies, in the same gap, has (+3/+1) at 1.08 eV; (+1/0) at 1.26 eV; (0/−2) unsettled at 1.32 eV; (−2/−3) at 1.78 eV. That study's energy at a charge of −2 isn't plain r²SCAN's, whose self-interaction tends to spread a carrier. The trapped hole's energy is taken from its orbital, as calculated in the same structure without that carrier. Not all of that study's levels are settled.", "These further numbers aren't settled. By HSE06's own states, at +3, +2, +1, 0, −1, −2 and −3, (+3/+1) lies 1.15 eV above the valence-band top, the metastable (−2/−3) lies 1.31 eV above the valence-band top, (+1/0) lies 1.33 eV above the valence-band top and (0/−3) lies 1.49 eV above the valence-band top.", "The remaining notes are on the crystal's structure and ground state.", "Learned potentials relaxed some other structures of this formula and put them higher, and DFT didn't calculate them, so one may still be lower."]}, "run_times": {"this_property": ["Our DFT code, r²SCAN single point (20 atoms, 36 k-points): 9 s on 4 vCPUs (Intel Xeon).", "Our DFT code, HSE06 single point with band energies (20 atoms, 24 k-points, bands at 3 k-points): 2.2 min on 16 vCPUs (Intel Xeon).", "Our DFT code, r²SCAN single point with band energies (20 atoms, 64 k-points, bands at 4 k-points): 31 s on 4 vCPUs (Intel Xeon).", "Our DFT code, r²SCAN DFPT Γ-point phonons, permittivity and Born charges with their ground state (20 atoms, 36 k-points, 144-point k-mesh for the field's response in a reduced basis): 7.5 min on 16 vCPUs (AMD EPYC).", "pydefect, finite-size charge corrections, 74 runs: 1 to 4 s each on 4 vCPUs, summing to 3.0 min.", "Its runs, timed or not, include those on the perfect crystal, and the semilocal search for the defect's structures."]}}